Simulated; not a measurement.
{"formula": "Ba2Au5Ge", "space_group": "Imm2", "property": "Bader charges", "method": {"name": "r²SCAN, with Bader's analysis of the density", "program": "our DFT code", "known_error": "In our tests on over 100 crystals, our DFT code's and VASP's mean charges of an element differed by 0.01 e in the median, and by about 0.3 e at most, in perchlorates, where our DFT code's match a calculation with all the electrons."}, "notes": ["Sites are numbered by element in the order of the structure's list, and are given only where an element's atoms differ by 0.05 e or more.", "A Bader charge is not an oxidation state: in a salt it's usually smaller, and in an alloy it also counts how the atoms share the space.", "Our own script averages the atoms' charges, and gives any maximum of the density on a bond between two like atoms of a non-metal or metalloid to those atoms.", "Electrons between the atoms, as in an electride, count as an atom's unless the density has a maximum there.", "The values leave out spin–orbit coupling."], "values": {"mean_charges_e": {"Ba": 1.4, "Au": -0.62, "Ge": 0.33}, "charges_of_unlike_sites_e": {"Au1": -0.57, "Au2": -0.64}, "mean_basin_volumes_Å3": {"Ba": 27.5, "Au": 29.4, "Ge": 17.7}}, "structure": {"cell": {"a": 6.565, "b": 6.945, "c": 9.641}, "sites": [["Ba", "2a", 0, 0, 0], ["Ba", "2a", 0, 0, 0.4402], ["Au", "2b", 0, 0.5, 0.5898], ["Au", "8e", 0.2203, 0.216, 0.7208], ["Ge", "2b", 0, 0.5, 0.3229]], "relaxed_in": "r²SCAN", "starting_structure": "a calculated one from the Alexandria database"}, "ground_state": {"method": "r²SCAN", "program": "our DFT code", "energy_above_hull_meV_per_atom": 80, "magnetic_order": "none"}, "run_times": {"this_property": ["Our DFT code, r²SCAN single point with Bader charges (8 atoms, 432 k-points): 70 s on 4 vCPUs (Intel Xeon)."]}}